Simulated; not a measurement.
{"formula": "Nb3Co4B7", "space_group": "Cmcm", "property": "plasma frequency and Fermi velocity", "method": {"name": "r²SCAN", "program": "The DFT code and BoltzTraP2 26.3.1", "known_error": "In our tests on 28 metals, its plasma frequencies missed the measured ones by 13% in the median and were mostly too high, most of all in the magnets Fe and FeSn, at 1.7 and 2.6 times the measured."}, "notes": ["BoltzTraP2 interpolated the bands from 382 irreducible k-points. The sums over the Fermi surface are at 300 K, without spin–orbit coupling. The plasma frequency is Drude's, unscreened. All electrons are taken to have one mean free path λ, which isn't calculated. Correlations that make electrons heavier are left out.", "These are the figures of the magnetic order that is given, and can change much with that order.", "The remaining notes are on the crystal's structure and ground state.", "r²SCAN puts the magnetic metals Cr, Fe and Co too low in energy beside many of their compounds, so one that has been made can seem unstable, most of all where that element is among its competing phases."], "caution": "The crystal's structure or ground state is in some doubt; see the notes after the results.", "values": {"plasma_frequency_eV": 2.23, "rms_fermi_velocity_1e5_m_per_s": 2.19, "resistivity_times_mean_free_path_1e-16_ohm_m2": 23.7, "lowest_plasma_frequency_eV": 1.98, "highest_plasma_frequency_eV": 2.61, "resistivity_times_mean_free_path_along_best_axis_1e-16_ohm_m2": 17.8, "resistivity_times_mean_free_path_along_worst_axis_1e-16_ohm_m2": 29.4, "spin_polarisation_of_current_percent": 11}, "structure": {"cell": {"a": 3.181, "b": 18.29, "c": 8.842}, "sites": [["Nb", "4c", 0, 0.1985, 0.25], ["Nb", "8f", 0, 0.0808, 0.555], ["Co", "4c", 0, 0.0419, 0.25], ["Co", "4c", 0, 0.3438, 0.25], ["Co", "8f", 0, 0.301, 0.5058], ["B", "4c", 0, 0.4549, 0.25], ["B", "8f", 0, 0.2101, 0.6449], ["B", "8f", 0, 0.3901, 0.6477], ["B", "8f", 0, 0.4845, 0.5933]], "relaxed_in": "r²SCAN", "starting_structure": "a measured one from the Crystallography Open Database"}, "ground_state": {"method": "r²SCAN", "program": "dft", "energy_above_hull_meV_per_atom": 7, "magnetic_order": "ferromagnetic", "kind_of_order_is_decided_in_this_method": false}, "notes_on_the_results": {"notes": ["The plasma frequency is 2.61 eV along a, 2.05 along b and 1.98 along c, with a root mean square of 2.23.", "The resistivity times λ is 17.8 × 10⁻¹⁶ Ω m² along a, 27.3 along b and 29.4 along c, with a harmonic mean of 23.7.", "The mean plasma frequency is 1.66 eV for the majority spin and 1.49 eV for the minority spin, which add in squares. In these sums the two spins have 0.17 and 0.19 states per eV and atom, with root-mean-square velocities of 2.35 and 2.03 × 10⁵ m/s. With one relaxation time, the current's spin polarisation is 11%, in favour of the majority spin.", "The remaining notes are on the crystal's structure and ground state.", "The magnetic order is undecided, since the lowest states are too close to rank with confidence. DFT often gives a metal weak moments that the real one lacks, so this one's may not be real."]}, "run_times": {"this_property": ["r²SCAN single point with band energies, 6 runs (28 atoms, 400 k-points, spin-polarised): from 43 s (bands at 64 k-points) to 98 s (bands at 320 k-points) on 16 vCPUs (AMD EPYC), summing to 6.7 min.", "BoltzTraP2, band interpolation and Boltzmann transport, 3 runs (28 atoms, 22 bands): from 4 s (64 irreducible k-points) to 5 s (382 irreducible k-points) on 4 vCPUs (AMD EPYC), summing to 13 s.", "Together these used 1.8 vCPU-hours."]}}